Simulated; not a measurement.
{"formula": "ZrRh2Zn", "space_group": "Fm-3m", "property": "optical response and colour of a metal", "method": {"name": "r²SCAN", "program": "dft", "known_error": "In our tests on 21 metals, its reflectance near 633 nm missed the measured one by 4 percentage points in the median, but by 19 to 28 in copper, TiN and AuAl₂, and in an earlier test by 38 in VN."}, "notes": ["The spectrum is that of independent particles, without local fields or spin–orbit coupling. The free electrons' damping isn't calculated, but taken as 0.1 eV. The transitions between bands are smeared by 0.1 eV, and their lifetimes, which would smooth peaks and dips, are left out.", "A reflectance is a flat surface's at normal incidence, and the colour is that of its mirror reflection in daylight. They and ε are means over polarisations. The film is free-standing and has that mean ε, and the sunlight is AM1.5G. The sphere is far smaller than the wavelength, and a value for a range is a mean over photon energy. The dip is the lowest clear local minimum from 390 to 750 nm, and its place is only rough.", "The lowest plasmon is taken as the first energy at which ε₁ rises through zero with an ε₂ under 2, or under 5 if that zero is sharp. The strongest peak of energy loss can lie far higher. Over 8 eV ε₁ often grazes zero, so the plasmon can be many eV wide, and another zero could have counted. Its energy hasn't been tested against measurement."], "values": {"unscreened_plasma_energy_of_free_electrons_eV": 3.13, "lowest_plasmon_eV": 14.17, "interband_onset_eV": null, "reflectance_percent": {"450 nm": 49, "550 nm": 33, "633 nm": 54, "650 nm": 57}, "permittivity_at_633_nm": {"ε1": -4.1, "ε2": 13}, "dip_in_reflectance": {"wavelength_nm": 550, "reflectance_percent": 33}, "interband_ε2": {"0.5 eV": 50, "0.75 eV": 54, "1 eV": 51, "1.25 eV": 41, "1.5 eV": 31, "2 eV": 12, "3 eV": 14, "5 eV": 13}, "plasmonic_quality_−ε1/ε2_at_633_nm": 0.31, "colour_CIELAB": {"L*": 70, "a*": 12, "b*": -9, "C*": 15}, "sunlight_absorbed_by_an_opaque_piece_percent": 43, "daylight_through_a_10_nm_film_percent": 38, "absorption_of_a_small_sphere_in_water_um2_per_um3": {"400 to 700 nm": 14, "700 to 1350 nm": 4.3}, "mean_interband_ε2_from_800_to_2500_nm": 46}, "structure": {"cell": {"a": 6.259}, "sites": [["Zr", "4a", 0, 0, 0], ["Rh", "8c", 0.25, 0.25, 0.25], ["Zn", "4b", 0.5, 0.5, 0.5]], "relaxed_in": "r²SCAN", "starting_structure": "a calculated one from the Materials Project"}, "ground_state": {"method": "r²SCAN", "program": "dft", "energy_above_hull_meV_per_atom": 0, "magnetic_order": "none"}, "notes_on_the_results": {"notes": ["The mean ε₁ first rises through zero at 0.41 eV, but with an ε₂ of 62 that is too damped to count as a plasmon. The lowest zero that is sharp, or has little loss, is the plasmon at 14.17 eV.", "Up to 8 eV, the mean ε₂ of the transitions between bands has local peaks of 20 at 2.6 eV, 26 at 3.6 eV and 16 at 4.8 eV. It is already over 1 at 0.3 eV, the lowest energy that is looked at, so no onset is given. A clear window, in which it stays under 1 just above the plasmon, is looked for only where the plasmon lies under 5 eV.", "Between 0.5 and 5 eV, a small sphere of it in water absorbs with its most prominent peak at 2.08 eV, where its cross-section for each volume is 20 μm² per μm³ and ε is −0.31 + 10i. By 5 eV that cross-section has risen further, to 42. The sphere's plasmon needs ε₁ near −3.5 and a small ε₂."]}, "run_times": {"this_property": ["r²SCAN single point with independent-particle optics (4 atoms, 1,024 k-points, 35 empty bands): 5.7 min on 4 vCPUs (AMD EPYC)."]}}